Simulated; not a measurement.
{"formula": "Na2ZnPt2O6", "space_group": "C2/m", "property": "refractive index and optical absorption", "method": {"name": "r²SCAN by independent particles, moved to HSE06's gap, without excitons, local fields, phonons or spin–orbit coupling", "program": "dft", "known_error": "In our tests on 54 crystals with direct gaps over 1.2 eV, it missed the refractive index measured below the gap by 3% on average, while Abbe numbers were about a quarter too high, and absorption near the edge was often only half the measured."}, "notes": ["If p, d or f levels of Pt form a band edge, spin–orbit coupling mixes them, which can brighten a weak or forbidden transition, though not one that parity forbids, and can shrink the spread between polarisations.", "If this gap lies between the filled and the empty d levels of Pt, excitations within that shell can absorb light far below it.", "The onsets share the error of HSE06's gap. We have no test on such crystals, and in our tests on nine compounds of Pd, Pt or Ir without moments, none an oxide, fluoride or chloride, HSE06 missed the measured gap by 0.3 eV on average, either way.", "Coordinates of k are in the reciprocal axes of the conventional cell.", "The remaining notes are on the crystal's structure and ground state.", "The gap of an oxide of Zn, Cd, In or tetravalent Sn in r²SCAN is often half the real one."], "values": {"refractive_index_at_long_wavelengths": 2.17, "electronic_permittivity": 4.7, "refractive_index_at_589_nm": 2.25, "refractive_index_at_589_nm_by_polarisation": {"perpendicular to the ab plane": 2.02, "along b": 2.35, "along a": 2.36}, "birefringence_at_long_wavelengths": 0.295, "birefringence_at_589_nm": 0.337, "abbe_number": 20, "onset_of_direct_absorption_at_1_per_μm_eV": 3.84, "onset_above_band_gap_eV": 0.18, "onset_of_direct_absorption_at_10_per_μm_eV": 4.22, "direct_absorption_at_589_nm_per_μm": 0, "efficiency_of_an_ideal_solar_cell_0.5_μm_thick_by_direct_absorption_percent": 0.2}, "structure": {"cell": {"a": 5.308, "b": 9.346, "c": 5.592, "beta": 108}, "sites": [["Na", "4g", 0, 0.1626, 0], ["Zn", "2c", 0, 0, 0.5], ["Pt", "4h", 0, 0.3346, 0.5], ["O", "4i", 0.2743, 0, 0.308], ["O", "8j", 0.2336, 0.1754, 0.6949]], "relaxed_in": "r²SCAN", "starting_structure": "a calculated one from the Alexandria database"}, "ground_state": {"method": "r²SCAN", "program": "dft", "energy_above_hull_meV_per_atom": 0, "magnetic_order": "none"}, "notes_on_the_results": {"notes": ["Every transition is moved up by 1.35 eV, which makes the least direct gap 3.82 eV, as in HSE06. The band gap in HSE06 is 3.66 eV, and without phonons nothing is absorbed between the two.", "The transition across r²SCAN's least direct gap, at a point near k = (0.74, 0, −0.34), is weak: its Kane energy 2|p|²/m is 0.15 eV, as a mean over polarisations. The first transition at that point whose mean Kane energy is 1 eV or more lies 1.87 eV higher.", "Some polarisation reaches 1 per μm at 3.82 eV, and at 3.96 eV all of them do, a spread of 0.14 eV. The first polarisation lies at 30° from a and the last along b, 90° apart.", "Up to 11 eV, the mean ε₂, smoothed by 0.1 eV, has peaks of 3.7 at 4.8 eV, 9.3 at 6.3 eV, 8.1 at 7.2 eV and 4.2 at 8.7 eV."]}, "run_times": {"this_property": ["HSE06 single point with band energies (11 atoms, 80 k-points, bands at 5 k-points): 24 s on 16 vCPUs (Intel Xeon).", "r²SCAN single point with independent-particle optics (11 atoms, 135 k-points, 92 bands, k·p interpolation between the k-points): 1.9 min on 4 vCPUs (Intel Xeon).", "r²SCAN single point with independent-particle optics (11 atoms, 135 k-points, 1 k-point for the optics, 26 empty bands): 31 s on 4 vCPUs (Intel Xeon).", "Together these used 16 vCPU-minutes."]}}